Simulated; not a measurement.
{"formula": "LaAuOSe", "space_group": "P2_1", "property": "electric field gradients and quadrupole couplings", "method": {"name": "r²SCAN+rVV10", "program": "dft", "known_error": "These runs use's own PAW data, which differ from the ground state's."}, "notes": ["The gradients are for atoms at rest. Vzz is the tensor's principal value of largest size. A coupling is the size of eQVzz/h, for the isotope's tabulated quadrupole moment Q (Stone, IAEA, INDC(NDS)-0833, 2021). A site's number counts its element's sites in the structure's order.", "Spin–orbit coupling is left out, which can move the gradients at and beside Au. In our tests it moved some heavy elements' by next to nothing, and Bi's in Bi₂Se₃ by over half.", "The remaining notes are on the crystal's structure and ground state.", "In our tests on compounds of Rh, Ir, Pd, Pt or Au with oxygen or a halogen, the gap in r²SCAN+rVV10 was typically 30 to 50% narrower than HSE06's, which may itself be too wide."], "caution": "Some of these results are doubtful; see the notes after them.", "structure": {"cell": {"a": 5.847, "b": 5.878, "c": 10.209, "beta": 92.27}, "sites": [["La", "2a", 0.0077, -0.0013, 0.1185], ["La", "2a", 0.497, 0.0004, 0.8855], ["Au", "2a", 0.2092, 0.2091, 0.6435], ["Au", "2a", 0.3748, 0.5399, 0.484], ["O", "2a", 0.2487, 0.2478, -0.0022], ["O", "2a", 0.2462, 0.7508, -0.0017], ["Se", "2a", 0.0888, 0.4462, 0.308], ["Se", "2a", 0.4983, 0.5192, 0.7192]], "relaxed_in": "r²SCAN+rVV10", "starting_structure": "a calculated one from the Open Quantum Materials Database"}, "values": {"sites": {"La1": {"Vzz_1e21_V_per_m2": 7.88, "asymmetry": 0.46, "isotope": "139La", "quadrupole_coupling_size_MHz": 39.2, "highest_NQR_line_MHz": 8.23}, "La2": {"Vzz_1e21_V_per_m2": 9.12, "asymmetry": 0.45, "isotope": "139La", "quadrupole_coupling_size_MHz": 45.4, "highest_NQR_line_MHz": 9.53}, "Au1": {"Vzz_1e21_V_per_m2": -40.1, "asymmetry": 0.49, "Vzz_axis": "towards a neighbouring Se", "isotope": "197Au", "quadrupole_coupling_size_MHz": 530, "highest_NQR_line_MHz": 276}, "Au2": {"Vzz_1e21_V_per_m2": -33.2, "asymmetry": 0.46, "Vzz_axis": "at 16° to its shortest bond (to Se)", "isotope": "197Au", "quadrupole_coupling_size_MHz": 439, "highest_NQR_line_MHz": 227}, "O1": {"Vzz_1e21_V_per_m2": 0.45, "asymmetry": 0.64, "isotope": "17O", "quadrupole_coupling_size_MHz": 0.278, "highest_NQR_line_MHz": 0.078}, "O2": {"Vzz_1e21_V_per_m2": 0.48, "asymmetry": 0.23, "isotope": "17O", "quadrupole_coupling_size_MHz": 0.298, "highest_NQR_line_MHz": 0.088}, "Se1": {"Vzz_1e21_V_per_m2": -25.4, "asymmetry": 0.55}, "Se2": {"Vzz_1e21_V_per_m2": 22.5, "asymmetry": 0.93}}}, "ground_state": {"method": "r²SCAN+rVV10", "program": "dft", "energy_above_hull_meV_per_atom": 92, "magnetic_order": "none"}, "notes_on_the_results": {"notes": ["By Löwdin's projections in the DFT code, Au1's d orbitals hold 9.68 electrons, and dxy + dx²−y² − (dxz + dyz)/2 − dz² is +0.14, with z along the axis of Vzz; Au2's d orbitals hold 9.72 electrons, and dxy + dx²−y² − (dxz + dyz)/2 − dz² is +0.16, with z along the axis of Vzz. These counts move charge from anions to cations, so they compare only between sites with like neighbours, and to about 0.03 electron. A positive imbalance makes Vzz more positive, but uneven p orbitals, which aren't counted, often outweigh it.", "The gradient at Au1 and Au2 is less sure than the known error says. Those of linear gold(I) were 11 to 38% too small, and those of square-planar gold(III) up to 1.9 mm/s off, most of all where the measured one is near zero.", "Where the asymmetry is near 1, Vzz's sign and axis say little.", "The remaining notes are on the crystal's structure and ground state.", "The crystal's relaxation moved far from the starting structure.", "Another structure of this formula, one from OQMD in space group Cmme, lies 89 meV per atom below the crystal.", "We don't give the band gap with spin–orbit coupling, which is in doubt."]}, "run_times": {"this_property": ["r²SCAN+rVV10 single point with electric field gradients (16 atoms, 120 k-points): 1.9 min on 4 vCPUs (Intel Xeon).", "r²SCAN+rVV10 single point (16 atoms, 120 k-points): 31 s on 16 vCPUs (AMD EPYC).", "Together these used 16 vCPU-minutes."]}}